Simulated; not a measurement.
{"material": "amorphous SiO₂/largely crystalline HfO₂ with an oxide layer of 50% Be and 50% La, at 3.6×10¹⁴ cations/cm²", "family": "thinner and thicker dipole layers between amorphous silica and largely crystalline hafnia", "design": {"dopant": "La", "codopant": "Be", "share": 50, "cations": 4}, "added_cations_1e14_per_cm2": {"Be": 1.81, "La": 1.81}, "method": "Learned potentials made this structure. NEP89 quenched the two films, and PET-MAD relaxed them, and then, with every mass set to 25 u, melted the middle of the stack at 5000 K, held it at 3200 K for 4.5 ps, cooled it to 1400 K in 9 ps and then to 100 K, and relaxed it. r²SCAN at 500 eV (PAW, Γ point, dipole correction) then relaxed it for up to 12 steps, towards 0.12 eV/Å. Atoms tagged 0 stayed where the potentials put them, and those tagged 2 moved as one body. The undoped stacks' and crystalline oxides' values were calculated beforehand in the DFT code, with the same PAW files. A threshold shift is the vacuum step of a blank, which is the same stack with a layer of HfO₂, less this stack's. The blank's layer has as many cations as this one. What HSE06 adds to the blank is taken from a blank with eight. No cell was tested for whether bonds still join the silica to the hafnia.", "check_against_measurements": "At this dose the method failed its check. With La, Al and Y, mean shifts from the blank were 0.165 V off, where predicting no shift gives 0.166, though the three came out in the measured order. From the stack with no layer, which wasn't the check's zero, they were 0.05 V off. The measured values were interpolated or scaled from other doses, and the other elements and quantities are unchecked at this one. No measured shift was compared for Be. Measured with La alone, in other stacks: −55 mV for each 10¹⁴/cm² (Suarez-Segovia et al., IEEE Electron Device Letters), and −0.35 V from a cap of unknown dose (Sato et al., VLSI Symposium 2008).", "limits": "There is no silicon channel, gate metal or fixed charge, and the layer was put at the interface by hand. The potentials have no explicit long-range electrostatics. PET-MAD's energies favour large dipoles more than r²SCAN's do, so it probably exaggerates differences between layers. The slab's free faces can set its gap. The melt's height is fixed by an assumed volume for each oxide, which the added thickness mostly repeats.", "note": "This is one small glass. Its step scatters from glass to glass by 0.6 to 1.2 V, depending on the layer, so only the mean of many is a prediction. A state's shares are as the DFT code divides it among the atoms, and another division would give other shares.", "zero_of_the_shifts": "The blank only adds HfO₂ to HfO₂, which should shift nothing, yet its vacuum step lies 0.21 ± 0.05 V from that of the stack with no layer, for an unknown cause. So the zero of these shifts is unsure by about that much, and those from the blank were mostly more negative than the measured ones.", "threshold_shift_of_all_cells_V": {"mean": -0.301, "standard_error": 0.077, "cells": 127, "mean_from_the_stack_with_no_layer": -0.089}, "r2SCAN": {"vacuum_step_hafnia_less_silica_eV": -2.261, "slab_gap_eV": 3.875, "highest_filled_state_shares": {"O": 0.95, "Si": 0.01, "Hf": 0.03, "La": 0.0, "Be": 0.01}, "lowest_empty_state_shares": {"O": 0.43, "Si": 0.0, "Hf": 0.57, "La": 0.0, "Be": 0.0}, "threshold_shift_V": 1.597, "largest_force_left_eV_per_angstrom": 1.239, "dopants": {"Be": {"effective_coordination_number": 3.15, "oxygen_bond_angstrom": 1.594, "share_of_its_oxygens_on_Si": 0.33, "share_of_its_oxygens_on_Hf": 0.83}, "La": {"effective_coordination_number": 5.16, "oxygen_bond_angstrom": 2.437, "share_of_its_oxygens_on_Si": 0.45, "share_of_its_oxygens_on_Hf": 0.55}}, "Si_O_Si_bridges": 42, "oxygens_on_one_Si": 12, "O_O_bonds": 0}, "structure_from_the_learned_potentials": {"cell_angstrom": [10.5, 10.5, 27.0], "elements": "O Si Si O Si Si O O O O O O O O Si Si O Si O O Si O Si O O O O O O O O O Si Si Si Si O Si O O O O O O O O O Si Si Si O O Si O Si Si Si O O Si O Si O O O O O O O O Si O O O O Hf O Hf Hf O O Hf O O Hf O O O O O O O O O Hf O O O O Hf Hf O Hf Hf Hf O O Hf O Hf O O Hf Hf Hf O Hf O Hf Hf O Hf O O O O O O O O O O O O Hf O O Hf O O Hf Hf O O O O O La La Be Be O O", "tags": "001111010100100111101010100001111000001110011111100001000101111000001001212112212111211222221112121212211222212222211212111111122121111222211212111111111", "positions_angstrom": [[3.792, 8.636, 7.45], [7.759, 6.128, 5.717], [9.861, 1.252, 9.31], [4.191, 9.763, 11.662], [0.03, 8.728, 8.75], [1.648, 7.069, 10.706], [2.529, 9.743, 5.521], [4.102, 5.049, 9.637], [0.84, 8.974, 7.325], [9.577, 7.394, 8.755], [9.82, 1.981, 7.853], [0.315, 0.647, 5.833], [1.159, 8.377, 9.868], [5.934, 2.507, 5.427], [5.158, 8.145, 8.192], [4.596, 0.744, 11.185], [7.579, 3.914, 11.689], [3.095, 1.656, 8.699], [4.439, 1.636, 12.527], [5.305, 6.587, 7.809], [9.579, 1.667, 14.686], [7.894, 6.068, 7.328], [5.652, 7.929, 13.976], [7.062, 10.428, 5.381], [6.525, 3.173, 9.363], [6.581, 5.103, 5.269], [7.075, 1.338, 7.579], [5.059, 8.904, 5.144], [7.426, 7.683, 5.308], [5.182, 8.322, 9.772], [3.161, 7.372, 11.205], [5.937, 0.846, 10.257], [7.913, 3.526, 10.142], [0.003, 4.905, 5.856], [1.467, 10.311, 6.606], [2.9, 5.617, 5.65], [6.392, 8.9, 7.449], [5.436, 4.038, 5.735], [2.442, 3.829, 11.472], [5.544, 7.706, 12.348], [8.695, 2.092, 10.118], [0.161, 3.307, 5.703], [8.515, 2.015, 5.53], [5.37, 6.508, 14.636], [8.982, 0.213, 15.044], [0.646, 1.449, 10.223], [2.559, 3.187, 8.857], [8.059, 4.013, 13.228], [6.078, 1.693, 8.828], [7.073, 1.446, 5.961], [10.377, 5.223, 7.455], [4.625, 1.343, 8.159], [3.629, 8.592, 5.814], [8.702, 4.811, 9.478], [6.535, 8.962, 5.81], [9.963, 1.967, 6.233], [4.356, 5.309, 8.074], [6.89, 4.28, 14.363], [9.2, 5.596, 5.135], [2.629, 4.4, 10.003], [3.287, 1.136, 10.25], [4.515, 8.238, 11.249], [9.698, 10.106, 9.084], [1.372, 5.433, 5.182], [4.016, 4.548, 5.063], [2.956, 5.472, 7.276], [5.168, 4.098, 7.35], [2.117, 0.875, 7.68], [8.6, 2.541, 13.697], [3.246, 7.139, 5.243], [9.157, 5.873, 8.308], [7.811, 6.992, 18.614], [4.307, 7.33, 21.937], [0.715, 6.868, 11.995], [0.81, 10.144, 21.892], [2.443, 4.558, 16.09], [0.541, 1.618, 14.082], [0.809, 3.524, 20.402], [4.31, 8.776, 20.415], [0.479, 0.31, 17.462], [6.061, 4.939, 19.92], [2.514, 6.845, 18.158], [4.393, 4.152, 15.433], [2.593, 7.893, 16.456], [4.308, 3.523, 20.404], [6.311, 2.521, 16.268], [4.19, 0.528, 17.909], [6.061, 10.189, 19.93], [0.808, 4.89, 21.877], [7.807, 10.143, 21.891], [7.811, 4.891, 21.877], [2.559, 4.938, 19.921], [6.291, 5.076, 17.006], [5.843, 0.137, 16.106], [0.897, 9.061, 16.322], [7.806, 2.086, 21.933], [9.273, 8.449, 16.805], [7.806, 7.33, 21.935], [2.487, 2.582, 16.18], [6.058, 6.186, 21.507], [4.278, 9.261, 16.525], [4.307, 2.084, 21.935], [0.809, 8.778, 20.417], [7.839, 3.934, 16.371], [5.94, 6.746, 18.061], [2.56, 2.409, 20.12], [9.559, 7.663, 20.125], [7.809, 8.777, 20.416], [9.558, 10.19, 19.935], [6.013, 1.457, 17.904], [6.058, 7.663, 20.124], [2.558, 10.19, 19.932], [9.558, 6.184, 21.507], [9.557, 0.942, 21.516], [2.558, 6.185, 21.507], [2.54, 10.404, 16.114], [9.608, 6.759, 17.841], [0.809, 2.086, 21.931], [9.524, 1.598, 18.051], [6.058, 0.938, 21.514], [9.167, 5.155, 13.435], [0.234, 6.315, 13.772], [9.044, 5.5, 16.47], [3.89, 5.561, 17.459], [1.59, 5.086, 14.459], [0.797, 2.687, 18.391], [7.934, 3.105, 18.287], [9.558, 2.411, 20.121], [4.313, 10.142, 21.889], [1.148, 5.603, 17.372], [4.31, 4.889, 21.877], [4.26, 8.1, 18.39], [0.816, 8.12, 18.293], [9.418, 2.489, 16.161], [7.67, 9.509, 15.968], [9.56, 4.938, 19.919], [6.057, 2.41, 20.12], [7.808, 3.525, 20.402], [2.559, 7.664, 20.125], [4.588, 3.148, 18.241], [2.278, 1.344, 17.699], [2.559, 0.94, 21.515], [6.198, 8.218, 16.828], [0.809, 7.33, 21.936], [1.618, 5.689, 9.827], [4.515, 8.962, 14.559], [7.848, 0.436, 17.774], [1.682, 1.865, 12.112], [4.6, 1.811, 14.828], [5.559, 5.074, 14.832], [4.898, 4.27, 17.157], [7.113, 8.582, 14.314], [0.372, 8.0, 14.756]]}, "structure_after_r2SCAN": {"cell_angstrom": [10.5, 10.5, 27.0], "elements": "O Si Si O Si Si O O O O O O O O Si Si O Si O O Si O Si O O O O O O O O O Si Si Si Si O Si O O O O O O O O O Si Si Si O O Si O Si Si Si O O Si O Si O O O O O O O O Si O O O O Hf O Hf Hf O O Hf O O Hf O O O O O O O O O Hf O O O O Hf Hf O Hf Hf Hf O O Hf O Hf O O Hf Hf Hf O Hf O Hf Hf O Hf O O O O O O O O O O O O Hf O O Hf O O Hf Hf O O O O O La La Be Be O O", "tags": "001111010100100111101010100001111000001110011111100001000101111000001001212112212111211222221112121212211222212222211212111111122121111222211212111111111", "positions_angstrom": [[3.792, 8.636, 7.45], [7.759, 6.128, 5.717], [9.903, 1.22, 9.293], [4.617, 9.609, 11.864], [0.02, 8.734, 8.734], [1.689, 7.107, 10.559], [2.529, 9.743, 5.521], [4.105, 5.014, 9.642], [0.84, 8.974, 7.325], [9.588, 7.388, 8.752], [9.82, 1.981, 7.853], [0.315, 0.647, 5.833], [1.138, 8.462, 9.873], [5.934, 2.507, 5.427], [5.158, 8.145, 8.192], [4.655, 0.579, 11.153], [7.764, 3.627, 11.722], [3.105, 1.555, 8.75], [4.418, 1.507, 12.46], [5.305, 6.587, 7.809], [9.846, 0.682, 14.363], [7.894, 6.068, 7.328], [5.902, 6.933, 13.67], [7.062, 10.428, 5.381], [6.523, 3.155, 9.391], [6.581, 5.103, 5.269], [7.075, 1.338, 7.579], [5.059, 8.904, 5.144], [7.426, 7.683, 5.308], [5.215, 8.403, 9.748], [3.171, 7.47, 11.131], [5.968, 0.789, 10.226], [7.96, 3.451, 10.107], [0.003, 4.905, 5.856], [1.467, 10.311, 6.606], [2.9, 5.617, 5.65], [6.392, 8.9, 7.449], [5.436, 4.038, 5.735], [2.101, 4.159, 11.473], [5.64, 7.181, 12.058], [8.674, 1.992, 10.039], [0.161, 3.307, 5.703], [8.515, 2.015, 5.53], [5.591, 5.416, 14.067], [9.115, -0.744, 14.587], [0.636, 1.427, 10.285], [2.589, 3.078, 9.07], [8.49, 3.289, 13.132], [6.082, 1.683, 8.822], [7.073, 1.446, 5.961], [10.377, 5.223, 7.455], [4.625, 1.343, 8.159], [3.629, 8.592, 5.814], [8.702, 4.777, 9.471], [6.535, 8.962, 5.81], [9.963, 1.967, 6.233], [4.356, 5.309, 8.074], [7.409, 3.479, 14.358], [9.2, 5.596, 5.135], [2.573, 4.486, 9.959], [3.288, 0.82, 10.244], [4.646, 8.095, 11.226], [9.68, 10.1, 9.045], [1.372, 5.433, 5.182], [4.016, 4.548, 5.063], [2.956, 5.472, 7.276], [5.168, 4.098, 7.35], [2.117, 0.875, 7.68], [8.969, 1.722, 13.411], [3.246, 7.139, 5.243], [9.157, 5.873, 8.308], [8.246, 6.273, 18.331], [4.737, 5.98, 21.769], [0.828, 6.597, 11.801], [1.239, 8.795, 21.724], [2.848, 3.382, 15.822], [0.832, 0.639, 13.806], [1.239, 2.175, 20.234], [4.739, 7.426, 20.247], [0.916, -0.858, 17.238], [6.491, 3.59, 19.753], [2.932, 5.613, 17.943], [4.815, 3.042, 15.185], [3.098, 6.764, 16.324], [4.738, 2.174, 20.237], [6.642, 1.384, 16.019], [4.642, -0.678, 17.756], [6.491, 8.84, 19.763], [1.238, 3.54, 21.71], [8.236, 8.794, 21.724], [8.241, 3.541, 21.71], [2.989, 3.588, 19.754], [6.664, 3.89, 16.99], [6.292, -1.021, 15.921], [1.428, 7.894, 16.105], [8.236, 0.736, 21.765], [9.779, 7.354, 16.381], [8.236, 5.981, 21.768], [2.933, 1.412, 16.001], [6.488, 4.836, 21.34], [4.736, 8.113, 16.397], [4.736, 0.734, 21.768], [1.239, 7.428, 20.25], [8.174, 2.81, 16.247], [6.42, 5.65, 17.847], [2.989, 1.06, 19.952], [9.989, 6.314, 19.958], [8.238, 7.427, 20.248], [9.987, 8.84, 19.768], [6.484, 0.28, 17.654], [6.488, 6.313, 19.957], [2.988, 8.841, 19.765], [9.988, 4.835, 21.34], [9.987, -0.407, 21.349], [2.988, 4.836, 21.34], [3.0, 9.285, 15.928], [10.027, 5.762, 17.567], [1.238, 0.736, 21.764], [9.952, 0.411, 17.789], [6.488, -0.411, 21.346], [9.791, 4.237, 13.299], [0.955, 5.285, 13.273], [9.351, 4.332, 16.476], [4.233, 4.324, 17.232], [2.076, 3.78, 14.113], [1.231, 1.495, 18.196], [8.275, 1.798, 18.113], [9.987, 1.061, 19.954], [4.742, 8.792, 21.721], [1.548, 4.493, 17.063], [4.739, 3.54, 21.71], [4.731, 6.85, 18.225], [1.249, 6.958, 18.092], [9.749, 1.355, 15.924], [8.079, 8.382, 15.626], [9.989, 3.588, 19.752], [6.486, 1.061, 19.953], [8.237, 2.176, 20.235], [2.989, 6.314, 19.957], [4.97, 1.911, 18.051], [2.736, 0.178, 17.535], [2.988, -0.409, 21.347], [6.547, 6.997, 16.464], [1.238, 5.981, 21.768], [1.715, 5.822, 9.542], [4.832, 7.938, 14.408], [8.322, -0.781, 17.492], [1.823, 1.91, 12.106], [4.848, 0.602, 14.61], [5.869, 4.028, 14.47], [5.277, 3.09, 16.994], [7.408, 7.467, 14.025], [1.051, 6.706, 14.573]]}, "run_times": ["melt and quench of 2 cells with the learned potential PET-MAD, 64 runs (153 atoms): 1,815 to 4,744 s each on 4 vCPUs (AMD EPYC, Intel Xeon).", "r²SCAN relaxation, 127 runs (153 atoms): 96 to 649 s each on 16 vCPUs (AMD EPYC, Intel Xeon).", "HSE06 single point, 4 runs (153 atoms): 370 to 755 s each on 16 vCPUs (AMD EPYC, Intel Xeon)."]}